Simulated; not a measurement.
{"formula": "RbKGeI4", "space_group": "I4mm", "property": "relaxed structure and formation energy", "method": {"name": "r²SCAN+rVV10", "program": "our DFT code"}, "notes": ["A learned potential took the relaxation's first steps, and DFT finished it. No distortion of lower symmetry was looked for, except any that an order of spins or orbitals brings, so the crystal may be unstable against one.", "The values with spin–orbit coupling rest on a further run, with no atom moved. All the others leave it out. In our tests on six compounds, our DFT code and VASP differed by 0.01 eV per atom on average in the coupling's effect on the formation energy.", "The hull is built from a list of measured and predicted phases of these elements, in the same method. Most of those were relaxed by a learned potential and then loosely by DFT, which in a few left the potential's cell as it was.", "A label such as I1 counts that element's sites, in the structure's order.", "The formation energy is relative to bcc Rb, bcc K, diamond Ge and solid I₂.", "Our list of phases has no other structure of this formula, so none was compared.", "With spin–orbit coupling a gap in r²SCAN+rVV10 is usually too narrow, so it needn't be nearer the real one than the gap without."], "caution": "Some of these results are doubtful; see the notes after them.", "structure": {"cell": {"a": 5.771, "c": 17.996}, "sites": [["Rb", "2a", 0, 0, 0], ["K", "2a", 0, 0, 0.2752], ["Ge", "2a", 0, 0, 0.639], ["I", "2a", 0, 0, 0.4691], ["I", "2a", 0, 0, 0.8029], ["I", "4b", 0, 0.5, 0.1396]], "relaxed_in": "r²SCAN+rVV10", "before_relaxation": {"source": "a calculated one from the Alexandria database", "space_group": "I4mm", "cell": {"a": 5.915, "c": 18.304}, "sites": [["Rb", "2a", 0, 0, 0], ["K", "2a", 0, 0, 0.2768], ["Ge", "2a", 0, 0, 0.6393], ["I", "2a", 0, 0, 0.4713], ["I", "2a", 0, 0, 0.802], ["I", "4b", 0, 0.5, 0.1409]]}}, "values": {"formation_energy_eV_per_atom": -1.065, "energy_above_hull_meV_per_atom": 54, "cohesive_energy_eV_per_atom": 2.73, "band_gap_eV": 0.94, "gap_is_direct": true, "least_direct_gap_eV": 0.94, "density_g_per_cm3": 3.91, "volume_Å3_per_atom": 42.81, "magnetic_order": "none", "formation_energy_with_spin_orbit_eV_per_atom": -1.051, "band_gap_with_spin_orbit_eV": 0.82, "least_direct_gap_with_spin_orbit_eV": 0.82, "dimensions_of_bonding": 3, "is_polar": true, "nearest_neighbours_Å": {"Ge–I": 2.89, "K–I": 3.49, "Rb–I": 3.55}, "neighbours": {"Rb": "9 I (1 at 3.55, 4 at 3.83 and 4 at 4.12 Å)", "K": "9 I (1 at 3.49, 4 at 3.78 and 4 at 4.11 Å)", "Ge": "6 I (4 at 2.89, 1 at 2.95 and 1 at 3.06 Å) [GeI₆ octahedron]", "I1": "1 Ge at 3.06 Å, 1 K at 3.49 Å and 4 Rb at 4.12 Å", "I2": "1 Ge at 2.95 Å, 1 Rb at 3.55 Å and 4 K at 4.11 Å", "I3": "2 Ge at 2.89 Å (180° apart), 2 K at 3.78 Å and 2 Rb at 3.83 Å"}, "lowest_mixture_of_other_formulas": [{"formula": "RbGeI3", "space_group": "P2_12_12_1", "share_of_atoms": 0.714, "formation_energy_eV_per_atom": -0.89, "structure_is_from": "the Materials Project"}, {"formula": "KI", "space_group": "Fm-3m", "share_of_atoms": 0.286, "formation_energy_eV_per_atom": -1.693, "structure_is_from": "the Materials Project"}], "energy_above_that_mixture_meV_per_atom": 54}, "notes_on_the_results": {"notes": ["Through its 6 I, Ge shares corners with 4 Ge (Ge–I–Ge 180°). That count leaves out Rb and K.", "No moments survive from a start with parallel spins.", "The band gap is direct, at the zone-boundary point k = (0.5, 0.5, 0). Here k is in the reciprocal axes of the conventional cell.", "At its size, the gap in r²SCAN+rVV10 is typically 20 to 40% too narrow, by our tests, and can be under half the real one."], "on_the_method": {"known_error": "On compounds with a large volume per atom in our tests, it missed measured formation enthalpies by 0.06 eV per atom and volumes by 1.7% on average. Its competing phases and elements may have used any of our builds. Put on one zero, their energies agreed within 0.13 meV per atom in nine of ten, but about one magnetic run in fifty ended in another state."}}, "run_times": {"relaxation_and_ground_state": ["The learned potential PET-MAD, first guess at the structure, which DFT may not use (7 atoms): 13 s on 4 vCPUs (AMD EPYC).", "Our DFT code, r²SCAN+rVV10 single point, 2 runs (7 atoms, 32 k-points): 10 s and 23 s (spin-polarised) on 4 vCPUs (Intel Xeon).", "Our DFT code, r²SCAN+rVV10 relaxation (7 atoms, 32 k-points, 7 steps): 23 s on 4 vCPUs (Intel Xeon).", "Our DFT code, r²SCAN+rVV10 relaxation (7 atoms, 147 k-points, 6 steps): 20 s on 16 vCPUs (Intel Xeon).", "Our DFT code, r²SCAN+rVV10 single point with band energies, 2 runs (7 atoms, 32 k-points): 16 s (bands at 13 k-points) and 19 s (bands at 41 k-points) on 4 vCPUs (Intel Xeon).", "Our DFT code, r²SCAN+rVV10+SOC single point with band energies, 2 runs (7 atoms, 32 k-points): 16 s (bands at 9 k-points) and 17 s (with a search for the band edges over many further k-points) on 16 vCPUs (Intel Xeon).", "Together these used 21 vCPU-minutes."]}}